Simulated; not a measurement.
{"material": "amorphous Co₇₁P₂₁Mo₈", "nominal_atomic_percent": {"Co": 71.0, "Mo": 8.0, "P": 21.0}, "how_its_cells_were_made": "The learned potential PET-OMat-S 1.0 cooled 4 melts of about 100 atoms (starting temperature 1800 to 1900 K) at 20 to 21 K/ps, with its pressure corrected to DFT's, to 45% of their starting temperature, and then to 300 K in a few ps. VASP, in r²SCAN at one k-point, with collinear spin from a ferromagnetic start, then relaxed each glass's atoms and volume at 0 K. So fast a quench leaves more disorder than a real glass has, and the composition may really crystallise or unmix.", "cell": "Number 3 of 4. One cell's values scatter about the glass's.", "atoms_in_the_cell": {"Co": 71, "Mo": 8, "P": 21}, "structure": {"method": "A learned potential's quench, relaxed in r²SCAN by VASP.", "cubic_cell_side_angstrom": 10.398, "positions_angstrom": {"Co": [[2.85, 2.51, 9.03], [7.8, 5.51, 1.3], [8.21, 6.83, 3.39], [6.49, 1.25, 3.26], [4.7, 2.52, 1.55], [7.03, 10.27, 5.35], [8.79, 8.52, 7.52], [10.24, 6.08, 8.07], [1.77, 0.39, 2.83], [3.15, 8.86, 3.05], [0.35, 1.2, 5.09], [9.33, 3.05, 5.53], [0.5, 6.33, 0.2], [8.8, 3.91, 8.03], [7.65, 9.35, 3.06], [6.04, 9.03, 7.13], [5.61, 9.47, 9.7], [5.82, 7.77, 3.03], [4.89, 9.29, 4.68], [5.58, 9.86, 1.89], [9.42, 3.61, 1.2], [7.02, 7.91, 5.09], [7.52, 5.28, 5.18], [7.77, 0.14, 9.04], [1.19, 4.3, 1.43], [2.77, 0.82, 5.08], [8.9, 7.47, 9.84], [6.23, 1.15, 0.36], [9.43, 1.93, 9.65], [5.35, 2.64, 9.14], [2.78, 5.07, 10.15], [5.1, 3.13, 3.83], [4.05, 8.38, 0.89], [1.42, 4.91, 3.54], [3.69, 4.66, 2.24], [1.45, 8.98, 1.07], [2.36, 6.88, 7.97], [9.75, 5.05, 4.38], [5.92, 0.91, 7.39], [1.35, 0.51, 9.45], [6.66, 7.66, 0.76], [2.53, 8.15, 5.59], [0.29, 2.1, 7.55], [8.65, 0.88, 6.76], [3.81, 10.07, 6.92], [4.74, 6.86, 4.95], [4.06, 5.54, 6.89], [3.08, 9.17, 9.09], [6.23, 6.7, 6.99], [9.36, 6.92, 5.73], [4.16, 0.75, 3.16], [0.61, 8.46, 9.0], [1.61, 3.19, 5.52], [10.37, 2.74, 3.27], [6.04, 5.32, 3.04], [10.04, 10.1, 2.65], [5.46, 4.7, 0.32], [9.8, 9.99, 0.22], [8.66, 1.21, 4.14], [6.28, 4.32, 7.44], [1.13, 10.0, 6.87], [0.57, 3.86, 9.53], [2.4, 6.66, 1.83], [3.38, 4.6, 4.75], [7.14, 5.79, 9.21], [1.36, 5.84, 5.85], [0.73, 1.72, 1.07], [7.5, 3.43, 10.12], [9.36, 7.99, 1.65], [7.95, 3.57, 3.45], [2.13, 4.42, 7.75]], "Mo": [[2.57, 2.65, 3.2], [4.74, 6.86, 9.24], [0.54, 7.56, 3.6], [9.3, 9.26, 5.0], [4.16, 2.86, 6.56], [6.94, 2.59, 5.66], [8.47, 1.39, 1.64], [3.34, 0.53, 0.72]], "P": [[0.16, 4.27, 6.82], [8.17, 5.78, 7.18], [9.87, 10.34, 8.4], [4.17, 7.85, 6.97], [4.26, 0.74, 8.87], [6.99, 7.99, 8.82], [4.78, 6.43, 1.49], [1.29, 9.63, 4.59], [2.77, 6.6, 4.04], [2.27, 1.5, 7.12], [2.39, 7.34, 10.12], [9.95, 5.73, 2.22], [7.68, 9.64, 0.74], [5.07, 1.06, 5.2], [7.35, 2.3, 8.22], [4.28, 4.41, 8.71], [2.73, 2.97, 0.73], [6.7, 3.26, 1.72], [0.65, 7.8, 6.81], [9.13, 5.11, 9.89], [5.47, 4.71, 5.33]]}}, "density": {"method": "The volume that VASP's r²SCAN gave after the learned potential's quench.", "known_error": "Against 31 measured amorphous metals it was 3% high on average, and its root-mean-square error in a change was 9%.", "g_per_cm3": 8.28}}